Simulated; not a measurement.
{"formula": "NaLiSe", "space_group": "Pnma", "property": "lattice thermal conductivity", "of": {"temperature_K": 600}, "method": {"name": "the phonons' Boltzmann equation with three-phonon, four-phonon and isotope scattering, and wave-like tunnelling between branches, on forces from r²SCAN", "program": "The DFT code, phono3py 4.13 and FourPhonon 1.3, with our own scripts for the force constants", "known_error": "In our tests near 300 K, some in PBEsol, crystals that were too anharmonic for this method or had imaginary modes came out at 0.3 to 4 times the measured value."}, "notes": ["The crystal is taken as perfectly ordered, and any mixing of its elements on one kind of site, as in a solid solution, would usually lower the conductivity, and greatly if their masses differ widely.", "Wavevectors q are in the reciprocal axes of the conventional cell.", "The remaining notes are on the crystal's structure and ground state.", "The gap in r²SCAN is typically 20 to 30% too narrow, by our tests."], "caution": "Some of these results are doubtful; see the notes after them.", "structure": {"cell": {"a": 7.143, "b": 4.241, "c": 7.718}, "sites": [["Na", "4c", 0.0149, 0.25, 0.1833], ["Li", "4c", 0.1428, 0.25, 0.5715], ["Se", "4c", 0.2777, 0.25, 0.8926]], "relaxed_in": "r²SCAN", "starting_structure": "a calculated one from the Materials Project"}, "values": {"conductivity_W_per_m_K": null}, "ground_state": {"method": "r²SCAN", "program": "dft", "energy_above_hull_meV_per_atom": 0, "magnetic_order": "none"}, "notes_on_the_results": {"notes": ["The conductivity isn't settled, since in displacements as large as thermal motion's at 600 K the cubic forces are 32.6% of the harmonic ones, and we trust force constants of the lattice at rest only up to 30%. Its phonons' widths are on average 6.8% of their frequencies. The fitted force constants give no imaginary phonon.", "The solution itself came to 1.53 W/(m K), as a mean over directions. That and the figures below may be far off, and count as no values. In our tests, crystals that were too anharmonic mostly came out at 0.4 to 0.9 times their measured conductivities, but CuI at 4 times. The force constants were fitted to the forces in 118 randomly displaced supercells, with Born charges found by perturbation theory with r²SCAN.", "By direction, the solution came to 1.48 W/(m K) along a, 1.68 along b and 1.42 along c.", "The heat capacity is 2.08 MJ/(m³ K). In displacements as large as classical thermal motion's, the cubic forces are 33% of the harmonic ones. The strongest bonds set that figure, which says little of a loosely held atom. Over all the modes, most of which carry little heat, the phonons' widths are on average 6.8% of their frequencies, and would be 3.0% without four-phonon scattering. Four-phonon collisions make 25% of the scattering of those that carry the heat.", "Half of the heat is carried by phonons below 66 cm⁻¹, and nine tenths below 113, in a spectrum that reaches 385 and whose widest gap runs from 200 to 273. Half is carried by free paths of over 5.9 nm, in modes that hold 2.5% of the heat capacity. Half is carried by phonons that are faster than 2.2 km/s, and half by those that live longer than 2.9 ps. These medians follow whichever modes still carry the heat, so more scattering can raise them.", "By frequency, 24% of the heat is carried below 40 cm⁻¹, and from there, in steps of 20 cm⁻¹, the shares are 20, 20, 15, 16 and 3%, with 3% above 140. By branch, counted from the lowest at each wavevector, the first 6 carry 22, 19, 24, 6, 5 and 6%, and the other 30 together 18%.", "These are the 8 modes with the largest shares of the heat on this mesh of 637 wavevectors, each with its number of equivalent wavevectors, its frequency, speed and lifetime, and their joint share: branch 3 at q = (1/7, 0, 0), ×2, 31 cm⁻¹, 4.5 km/s, 14 ps, 2.4%; branch 3 at q = (0, 0, 1/7), ×2, 25 cm⁻¹, 4.0 km/s, 18 ps, 2.2%; branch 3 at q = (0, 1/13, 0), ×2, 28 cm⁻¹, 4.6 km/s, 12 ps, 1.8%; branch 3 at q = (1/7, 1/13, 1/7), ×8, 49 cm⁻¹, 4.3 km/s, 3.6 ps, 1.6%; branch 2 at q = (1/7, 1/13, 0), ×4, 26 cm⁻¹, 2.8 km/s, 14 ps, 1.5%; branch 3 at q = (1/7, 0, 1/7), ×4, 40 cm⁻¹, 4.2 km/s, 6.1 ps, 1.5%; branch 1 at q = (1/7, 0, 1/7), ×4, 24 cm⁻¹, 2.6 km/s, 14 ps, 1.2%; branch 3 at q = (0, 1/13, 1/7), ×4, 41 cm⁻¹, 4.6 km/s, 4.3 ps, 1.2%. The modes nearest Γ also stand for the longer waves that the mesh misses, so their shares, and those of the lowest frequencies, depend on the mesh. The four-phonon rates are sampled at random, so the lifetime and share of a mode that is scattered mostly that way can be far off.", "It would be 42% higher without four-phonon scattering, 1% higher with one isotope of each element, and 1% higher by relaxation times. Tunnelling between modes gives 16% of it, or 0.25 W/(m K), which is left out of the shares of the heat above. Our own correction for the longest sound waves, which phono3py's mesh samples poorly, gives 8% of the conductivity. In grains of 100 nm, whose walls scatter every phonon, it is 1.38 W/(m K), or 90% as much. That includes 0.25 W/(m K) of tunnelling, which was calculated again with the walls' scattering added to the modes' widths. Of the heat in those grains, tunnelling aside, half is carried below 69 cm⁻¹ and nine tenths below 114, and the lowest three branches carry 62%. With tunnelling, the conductivity within such a grain is 1.32 W/(m K) along a, 1.55 along b and 1.28 along c. Tunnelling isn't calculated again for the mean values without four-phonon scattering and with one isotope of each element, but is held at 0.25 W/(m K).", "By the fitted force constants, the lowest optical mode at Γ is 79 cm⁻¹, moving the atoms mostly along c, with 87% of its kinetic energy on Se and 11% on Na; and the lowest mode of the waves that double the cell, at q = (1/2, 0, 0), is 55 cm⁻¹, moving the atoms mostly along c, with 75% of its kinetic energy on Se and 20% on Na. A mode can be low because its atoms are heavy, so these shares needn't show which atom is held most loosely.", "At 600 K its phonons are strongly damped. Heat then also shifts their frequencies, which is left out, and can change the value by a third or more.", "A separate calculation of its harmonic spectrum, by frozen waves, found no imaginary mode at its own wavevectors."]}, "run_times": {"this_property": ["Drawing of randomly displaced supercells: 2 s on 4 vCPUs (AMD EPYC).", "r²SCAN single point, 110 runs: from 7 s (48 atoms, 2×2×2 k-mesh) to 17 s (60 atoms, 12 k-points) on 16 vCPUs (AMD EPYC), summing to 19 min.", "r²SCAN single point, 12 runs (36 atoms): from 15 s to 19 s (both of those: 2×2×2 k-mesh) on 4 vCPUs (AMD EPYC), summing to 3.6 min.", "r²SCAN DFPT permittivity and Born charges with their ground state (12 atoms, 54 k-points, further k-points of its own for the field's response): 20 s on 16 vCPUs (AMD EPYC).", "phono3py and FourPhonon, phonon Boltzmann transport with three-phonon scattering and randomly sampled four-phonon processes, after a fit of force constants to given forces (12 atoms, 637 three-phonon q-points): 2.3 min on 16 vCPUs (Intel Xeon).", "Together these used 6.0 vCPU-hours."]}}